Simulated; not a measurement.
{"formula": "La3Co2Zn9", "space_group": "Immm", "property": "Bader charges", "method": {"name": "r²SCAN, with Bader's analysis of the density", "program": "our DFT code", "known_error": "In our tests on over 100 crystals, our DFT code's and VASP's mean charges of an element differed by 0.01 e in the median, and by about 0.3 e at most, in perchlorates, where our DFT code's match a calculation with all the electrons."}, "notes": ["Sites are numbered by element in the order of the structure's list, and are given only where an element's atoms differ by 0.05 e or more.", "A Bader charge is not an oxidation state: in a salt it's usually smaller, and in an alloy it also counts how the atoms share the space.", "Our own script averages the atoms' charges, and gives any maximum of the density on a bond between two like atoms of a non-metal or metalloid to those atoms.", "Electrons between the atoms, as in an electride, count as an atom's unless the density has a maximum there.", "The remaining notes are on the crystal's structure and ground state.", "r²SCAN puts the magnetic metals Cr, Fe and Co too low in energy beside many of their compounds, so one that has been made can seem unstable, most of all where that element is among its competing phases.", "r²SCAN can give a metal moments that are too large, or that the real one lacks, and can choose the wrong order."], "values": {"mean_charges_e": {"La": 1.36, "Co": -0.27, "Zn": -0.39}, "charges_of_unlike_sites_e": {"Zn1": -0.27, "Zn2": -0.38, "Zn3": -0.44}, "mean_basin_volumes_Å3": {"La": 22.3, "Co": 16.6, "Zn": 18.0}}, "structure": {"cell": {"a": 4.422, "b": 9.025, "c": 13.144}, "sites": [["La", "2a", 0, 0, 0], ["La", "4i", 0, 0, 0.3047], ["Co", "4h", 0, 0.1983, 0.5], ["Zn", "2d", 0.5, 0, 0.5], ["Zn", "8l", 0, 0.2841, 0.1247], ["Zn", "8l", 0, 0.3548, 0.3414]], "relaxed_in": "r²SCAN", "starting_structure": "a calculated one from the Alexandria database"}, "ground_state": {"method": "r²SCAN", "program": "our DFT code", "energy_above_hull_meV_per_atom": 92, "magnetic_order": "antiferromagnetic"}, "run_times": {"this_property": ["Our DFT code, r²SCAN single point with Bader charges (28 atoms, 288 k-points, spin-polarised): 3.8 min on 16 vCPUs (AMD EPYC)."]}}